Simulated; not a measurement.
{"formula": "La2MoO5", "space_group": "P4/m", "property": "magnetic ordering temperature, exchange couplings and magnons", "method": {"name": "r²SCAN linear response, with a classical Monte Carlo", "program": "The DFT code and UppASD 6.0.2", "known_error": "On insulators it came within a fifth of the measured ordering temperature for 10 of 16 in our first test, but within a quarter for only 3 of 11 in a second, where it gave 0.5 to 5 times the measured one."}, "notes": ["The spins are turned slightly, with all the electrons free to relax, and the energy is mapped on E = −Σ J e·e over pairs of unit vectors, so a positive J favours parallel spins.", "The response is on a k-mesh of 4 points, with 1292 empty bands and a smearing of 0.05 eV.", "The response leaves out the U with which the crystal was relaxed.", "The Curie–Weiss temperature is much rougher than an ordering temperature, and can have the wrong sign where couplings compete.", "A coupling's neighbours are the number of such pairs that an atom of its first site has, on average.", "With the same couplings, quantum spins S would have mean-field and Curie–Weiss temperatures (S + 1)/S times as large as these classical ones.", "An element's sites are numbered as they come in the structure.", "The remaining notes are on the crystal's structure and ground state.", "The gap in r²SCAN+U may be too narrow, but a U on Mo or W can also open a gap in a crystal that is really a metal.", "r²SCAN+U can choose the wrong magnetic order, or give one to a crystal that really has none."], "caution": "The crystal's structure or ground state is in some doubt; see the notes after the results.", "structure": {"cell": {"a": 12.619, "c": 6.167}, "sites": [["La", "4j", 0.0925, 0.268, 0], ["La", "4j", 0.2255, 0.6159, 0], ["La", "4k", 0.1091, 0.7947, 0.5], ["La", "4k", 0.297, 0.3913, 0.5], ["Mo", "2g", 0, 0, 0.1844], ["Mo", "2h", 0.5, 0.5, 0.1939], ["Mo", "4i", 0, 0.5, 0.2646], ["O", "4j", 0.1003, 0.4634, 0], ["O", "4k", 0.1043, 0.4627, 0.5], ["O", "8l", 0.0432, 0.145, 0.2725], ["O", "8l", 0.0514, 0.6385, 0.2388], ["O", "8l", 0.2429, 0.2568, 0.2475], ["O", "8l", 0.3504, 0.5436, 0.2626]], "relaxed_in": "r²SCAN+U (U = 2.7 eV on Mo)", "starting_structure": "a calculated one from the Open Quantum Materials Database"}, "values": {"neel_temperature_K": null, "mean_field_temperature_K": null, "curie_weiss_temperature_K": -464, "model_keeps_the_order": true, "magnon_bandwidth_meV": null, "mean_spins_with_what_they_induce_μB": {"Mo3": 0.49}, "chief_couplings": [{"pair": "Mo3–Mo3", "distance_Å": 2.9, "neighbours": 1, "spins": "opposed", "J_meV": -127.5}, {"pair": "Mo3–Mo3", "distance_Å": 3.26, "neighbours": 1, "spins": "parallel", "J_meV": 6.9}, {"pair": "Mo3–Mo3", "distance_Å": 9.07, "neighbours": 1, "spins": "parallel", "J_meV": 1.1}]}, "ground_state": {"method": "r²SCAN+U", "program": "dft", "energy_above_hull_meV_per_atom": 49, "magnetic_order": "antiferromagnetic"}, "notes_on_the_results": {"notes": ["In this calculation it is an insulator. Its k-mesh is coarser than usual, since the response on the usual one is too large for what a run is given here, so the couplings are less well converged.", "All of one atom's couplings add up to: Mo3 +135 meV. In such a sum each counts as positive where it favours this order. The model fades them out between 7 and 14 Å, and each sum is of the faded ones, though the chief couplings are given whole. In the model, parallel spins lie 128 meV per spin above this order, with the structure held.", "In the model this order is stable against every small turn, so no spiral, canting or other order lies lower.", "In a classical Monte Carlo (UppASD) it is disordered even at a twenty-fifth of the 524 K of mean field, so no ordering temperature or magnons are given. Its couplings of over a twentieth of the strongest join the spins only into chains.", "The remaining notes are on the crystal's structure and ground state.", "A U works against bonds between atoms of Mo or W, and favours moments in their place: in our tests with r²SCAN, it removed the pairs of MoO₂'s measured structure, and took the real La₂Mo₂O₇ from 9 to 67 meV per atom above the hull. This crystal has such bonds, so its energy above the hull is probably too high. Here such atoms have moments and lie near enough to bond, so those moments, the structure and any gap may be false."]}, "run_times": {"this_property": ["r²SCAN single point (128 atoms, 3×3×3 k-mesh, spin-polarised, light settings): 21 min on 16 vCPUs (AMD EPYC).", "r²SCAN single point with exchange couplings, out of memory (128 atoms, 3×3×3 k-mesh, spin-polarised): 15 s on 16 vCPUs (AMD EPYC).", "r²SCAN single point with exchange couplings (128 atoms, 4 k-points, spin-polarised): 41 min on 32 vCPUs (Intel Xeon).", "UppASD, classical Heisenberg Monte Carlo temperature scan with the model's ground state and spin waves (8 spins and 72 couplings per cell, supercells of some thousands of spins): 7 s on 16 vCPUs (AMD EPYC).", "Together these used 28 vCPU-hours."]}}